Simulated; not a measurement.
{"formula": "Zr2Cu2Au", "space_group": "P4/mbm", "property": "electric field gradients and quadrupole couplings", "method": {"name": "r²SCAN", "program": "dft", "known_error": "These runs use's own PAW data, which differ from the ground state's."}, "notes": ["The gradients are for atoms at rest. Vzz is the tensor's principal value of largest size. A coupling is the size of eQVzz/h, for the isotope's tabulated quadrupole moment Q (Stone, IAEA, INDC(NDS)-0833, 2021).", "Spin–orbit coupling is left out, which can move the gradients at and beside Au. In our tests it moved some heavy elements' by next to nothing, and Bi's in Bi₂Se₃ by over half."], "caution": "Some of these results are doubtful; see the notes after them.", "values": {"sites": {"Zr": {"Vzz_1e21_V_per_m2": -6.32, "asymmetry": 0.64, "isotope": "91Zr", "quadrupole_coupling_size_MHz": 26.9, "highest_NQR_line_MHz": 7.55}, "Cu": {"Vzz_1e21_V_per_m2": 2.33, "asymmetry": 0.57, "isotope": "63Cu", "quadrupole_coupling_size_MHz": 12.4, "highest_NQR_line_MHz": 6.51}, "Au": {"Vzz_1e21_V_per_m2": 30.1, "asymmetry": 0.0, "Vzz_axis": "along c", "isotope": "197Au", "quadrupole_coupling_size_MHz": 399, "highest_NQR_line_MHz": 199}}}, "structure": {"cell": {"a": 6.902, "c": 3.585}, "sites": [["Zr", "4g", 0.172, 0.672, 0], ["Cu", "4h", 0.3748, 0.8748, 0.5], ["Au", "2b", 0, 0, 0.5]], "relaxed_in": "r²SCAN", "starting_structure": "a calculated one from the Alexandria database"}, "ground_state": {"method": "r²SCAN", "program": "dft", "energy_above_hull_meV_per_atom": 22, "magnetic_order": "none"}, "notes_on_the_results": {"notes": ["By Löwdin's projections in the DFT code, Au's d orbitals hold 9.57 electrons, and dxy + dx²−y² − (dxz + dyz)/2 − dz² is −0.03, with z along the axis of Vzz. These counts move charge from anions to cations, so they compare only between sites with like neighbours, and to about 0.03 electron. A positive imbalance makes Vzz more positive, but uneven p orbitals, which aren't counted, often outweigh it.", "The gradient at Au is less sure than the known error says. Those of linear gold(I) were 11 to 38% too small, and those of square-planar gold(III) up to 1.9 mm/s off, most of all where the measured one is near zero.", "At Zr and Cu, a coarser mesh of k-points may change the gradient by up to a quarter, or by 0.04 × 10²¹ V/m² where it is small."]}, "run_times": {"this_property": ["r²SCAN single point with electric field gradients (10 atoms, 2,352 k-points): 86 s on 4 vCPUs (Intel Xeon).", "r²SCAN single point with electric field gradients on a coarser k-mesh as a check (10 atoms, 1,078 k-points): 38 s on 4 vCPUs (Intel Xeon).", "r²SCAN single point (10 atoms, 504 k-points): 33 s on 4 vCPUs (AMD EPYC).", "Together these used 10 vCPU-minutes."]}}